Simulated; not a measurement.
{"formula": "C10H20O6", "space_group": "P2_1", "property": "effective masses", "method": {"name": "r²SCAN+rVV10 without spin–orbit coupling or phonons, as the bare bands' conductivity masses, averaged over each edge's carriers at 300 K", "program": "The DFT code and BoltzTraP2 26.3.1"}, "notes": ["A carrier's mass is the harmonic mean over directions.", "The distance to the next band is the least at one k-point, among the states within 0.1 eV of the edge.", "Values are capped at 50 mₑ. A heavier mass is only rough, and the interpolation's noise can make it far too light.", "Coordinates of k are in the reciprocal axes of the conventional cell.", "The remaining notes are on the crystal's structure and ground state.", "In a crystal of molecules, the gap in r²SCAN+rVV10 was typically 35 to 45% narrower than by G₀W₀ in our tests."], "caution": "Some of these results are doubtful; see the notes after them.", "structure": {"cell": {"a": 5.779, "b": 8.364, "c": 12.155, "beta": 103.6}, "sites": [["C", "2a", 0.022, 0.0061, 0.2687], ["C", "2a", 0.0269, 1, 0.8442], ["C", "2a", 0.0282, 0.8736, 0.4349], ["C", "2a", 0.0384, 0.3276, 0.7552], ["C", "2a", 0.1146, 0.7813, 0.1633], ["C", "2a", 0.1884, 0.6064, 0.1588], ["C", "2a", 0.2237, 0.388, 0.5491], ["C", "2a", 0.2063, 0.8381, 0.544], ["C", "2a", 0.2271, 0.0378, 0.2112], ["C", "2a", 0.3967, 0.5589, 0.254], ["H", "2a", 0.0105, 0.8126, 0.0779], ["H", "2a", 0.0123, 0.3776, 0.1353], ["H", "2a", 0.07, -0.0003, 0.7615], ["H", "2a", 0.1274, 0.5873, 0.7638], ["H", "2a", 0.1832, 0.041, 0.9069], ["H", "2a", 0.1266, 0.5925, -0.0084], ["H", "2a", 0.1518, 0.732, 0.5833], ["H", "2a", 0.2279, 0.3064, 0.7911], ["H", "2a", 0.2113, 0.9397, 0.6006], ["H", "2a", 0.2332, 0.4843, 0.4898], ["H", "2a", 0.2698, 0.1731, 0.0847], ["H", "2a", 0.2711, 0.2754, 0.5146], ["H", "2a", 0.3521, 0.4112, 0.629], ["H", "2a", 0.3734, 0.1048, 0.2651], ["H", "2a", 0.3548, 0.5795, 0.3355], ["H", "2a", 0.3823, 0.8208, 0.5281], ["H", "2a", 0.4356, 0.4323, 0.2457], ["H", "2a", 0.4275, 0.3907, 0.0442], ["H", "2a", 0.4436, 0.7421, 1], ["H", "2a", 0.4452, 0.128, 0.749], ["O", "2a", 0.0391, 0.7539, 0.3526], ["O", "2a", 0.1019, 0.0166, 0.3877], ["O", "2a", 0.1366, 0.1181, 0.1093], ["O", "2a", 0.269, 0.5856, 0.0546], ["O", "2a", 0.3177, 0.8849, 0.1924], ["O", "2a", 0.4755, 0.2792, 0.0573]], "relaxed_in": "r²SCAN+rVV10", "starting_structure": "a measured one from the Crystallography Open Database"}, "values": {"electron_mass_mₑ": 1.6, "electron_masses_by_direction_mₑ": {"along b": 0.98, "along a": 1.2, "normal to the ab plane": "over 50"}, "electron_density_of_states_mass_mₑ": 2.3, "effective_density_of_conduction_states_at_300_K_per_cm3": 8.8e+19, "conduction_bottom_at": "Γ", "distance_to_the_next_conduction_band_eV": 0.4, "hole_mass_mₑ": 5.4, "hole_masses_by_direction_mₑ": {"along a": 1.8, "along b": "over 50", "normal to the ab plane": "over 50"}, "hole_density_of_states_mass_mₑ": 11, "effective_density_of_valence_states_at_300_K_per_cm3": 9.1e+20, "valence_top_at": "zone-boundary point k = (0, 0, 0.5)", "distance_to_the_next_valence_band_eV": 0.0}, "ground_state": {"method": "r²SCAN+rVV10", "program": "dft", "energy_above_hull_meV_per_atom": 149, "magnetic_order": "none"}, "notes_on_the_results": {"notes": ["Electrons, whose edge lies at Γ: 0.98 mₑ along b, 1.20 along a and 66 normal to the ab plane, with a harmonic mean of 1.61. Their density-of-states mass, with all bands and valleys, is 2.31 mₑ. At the edge's own wavevector, the next band lies 0.60 eV higher. Among the states within 0.1 eV of the edge, that vertical distance falls to about 0.40 eV.", "The valence band comes within 0.02 eV of its top at Γ too.", "Holes, whose edge lies at the zone-boundary point k = (0, 0, 0.5): 1.84 mₑ along a, 120 along b and 750 normal to the ab plane, with a harmonic mean of 5.42. Their band comes within 0.02 eV of that edge at Γ, where the gap counts as direct. Their density-of-states mass, with all bands and valleys, is 11.0 mₑ. At the edge's own wavevector, the next band lies 0.03 eV lower. Among the states within 0.1 eV of the edge, that vertical distance falls to zero.", "The remaining notes are on the crystal's structure and ground state.", "Its volume ends 8% smaller than in the measured structure from which it began. The calculation leaves out thermal and zero-point expansion."], "on_the_method": {"known_error": "We have no test on crystals of molecules or on bands as narrow as its holes', whose masses depend strongly on the functional, and whose real carriers often hop as small polarons."}}, "run_times": {"this_property": ["r²SCAN+rVV10 single point with band energies, 6 runs (72 atoms, 16 k-points): from 7 s (bands at 1 k-point) to 2.0 min (bands at 320 k-points) on 16 vCPUs, summing to 5.1 min.", "BoltzTraP2, band interpolation and Boltzmann transport (72 atoms, 8 bands, 410 irreducible k-points): 4 s on 4 vCPUs (AMD EPYC).", "Together these used 82 vCPU-minutes."]}}